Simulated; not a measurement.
{"formula": "CaCd2IrO6", "space_group": "P2_1/c", "property": "Bader charges", "method": {"name": "r²SCAN, with Bader's analysis of the density", "program": "our DFT code", "known_error": "In our tests on over 100 crystals, our DFT code's and VASP's mean charges of an element differed by 0.01 e in the median, and by about 0.3 e at most, in perchlorates, where our DFT code's match a calculation with all the electrons."}, "notes": ["A Bader charge is not an oxidation state: in a salt it's usually smaller, and in an alloy it also counts how the atoms share the space.", "Our own script averages the atoms' charges, and gives any maximum of the density on a bond between two like atoms of a non-metal or metalloid to those atoms.", "The values leave out spin–orbit coupling.", "The remaining notes are on the crystal's structure and ground state.", "With spin–orbit coupling a gap in r²SCAN is usually too narrow, so it needn't be nearer the real one than the gap without.", "The magnetic orders were compared without spin–orbit coupling, which is strong on Ir, and can change which is lowest.", "r²SCAN can choose the wrong magnetic order, or give one to a crystal that really has none."], "caution": "The crystal's structure or ground state is in some doubt; see the notes after the results.", "values": {"mean_charges_e": {"Ca": 1.6, "Cd": 1.32, "Ir": 2.31, "O": -1.09}, "mean_basin_volumes_Å3": {"Ca": 11.2, "Cd": 14.7, "Ir": 10.4, "O": 12.5}}, "structure": {"cell": {"a": 5.536, "b": 5.671, "c": 9.713, "beta": 124.35}, "sites": [["Ca", "2a", 0, 0, 0], ["Cd", "4e", 0.2481, 0.0452, 0.743], ["Ir", "2d", 0.5, 0, 0.5], ["O", "4e", 0.1606, 0.075, 0.2759], ["O", "4e", 0.2591, 0.6672, 0.0488], ["O", "4e", 0.4202, 0.2182, 0.0784]], "relaxed_in": "r²SCAN", "starting_structure": "a calculated one from the Alexandria database"}, "ground_state": {"method": "r²SCAN", "program": "our DFT code", "energy_above_hull_meV_per_atom": 17, "magnetic_order": "antiferromagnetic"}, "notes_on_the_results": {"notes": ["The remaining notes are on the crystal's structure and ground state.", "The ground state's band edges weren't searched for again with spin–orbit coupling, so its gap with that may be too wide.", "Without a U, the gap in r²SCAN of a compound with moments on an open d shell can be several times too narrow."]}, "run_times": {"this_property": ["Our DFT code, r²SCAN single point with Bader charges (40 atoms, 80 k-points, spin-polarised): 41 s on 16 vCPUs (AMD EPYC)."]}}